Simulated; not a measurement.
{"formula": "V2FeRh", "space_group": "Pmma", "property": "electric field gradients and quadrupole couplings", "method": {"name": "r²SCAN", "program": "dft", "known_error": "In our tests on 74 crystals, none a known magnet or with a U, 83 quadrupole couplings lay typically 10% from the measured ones, but small ones can be far off, and in four salts with nearly degenerate d orbitals Fe's Mössbauer splittings were mostly 1.6 to 3 times too large."}, "notes": ["The gradients are for atoms at rest. Vzz is the tensor's principal value of largest size. A coupling is the size of eQVzz/h, for the isotope's tabulated quadrupole moment Q (Stone, IAEA, INDC(NDS)-0833, 2021). A site's number counts its element's sites in the structure's order.", "The gradients are those of the magnetic state, whose order, uneven filling of the orbitals or slight distortion can give a site a gradient or an asymmetry that the structure's symmetry forbids. Where it makes a site's atoms differ, the largest is given. An NQR line leaves out the hyperfine field of that order, which would split it.", "The remaining notes are on the crystal's structure and ground state.", "r²SCAN puts the magnetic metals Cr, Fe and Co too low in energy beside many of their compounds, so one that has been made can seem unstable, most of all where that element is among its competing phases.", "r²SCAN can give a metal moments that are too large, or that the real one lacks, and can choose the wrong order."], "caution": "Some of these results are doubtful; see the notes after them.", "values": {"sites": {"V1": {"Vzz_1e21_V_per_m2": 0.57, "asymmetry": 0.25, "Vzz_axis": "along c", "isotope": "51V", "quadrupole_coupling_size_MHz": 0.721, "highest_NQR_line_MHz": 0.153}, "V2": {"Vzz_1e21_V_per_m2": 0.76, "asymmetry": 0.81, "Vzz_axis": "along c", "isotope": "51V", "quadrupole_coupling_size_MHz": 0.958, "highest_NQR_line_MHz": 0.191}, "Fe": {"Vzz_1e21_V_per_m2": 1.26, "asymmetry": 0.44}, "Rh": {"Vzz_1e21_V_per_m2": 2.97, "asymmetry": 0.27}}}, "structure": {"cell": {"a": 4.296, "b": 2.875, "c": 8.595}, "sites": [["V", "2e", 0.25, 0, 0.1228], ["V", "2e", 0.25, 0, 0.6494], ["Fe", "2f", 0.25, 0.5, 0.8826], ["Rh", "2f", 0.25, 0.5, 0.3899]], "relaxed_in": "r²SCAN", "starting_structure": "a calculated one from the Alexandria database"}, "ground_state": {"method": "r²SCAN", "program": "dft", "energy_above_hull_meV_per_atom": 124, "magnetic_order": "antiferromagnetic", "kind_of_order_is_decided_in_this_method": false}, "notes_on_the_results": {"notes": ["By Löwdin's projections, V1's d orbitals hold 3.91 electrons, and dxy + dx²−y² − (dxz + dyz)/2 − dz² is +0.07, with z along the axis of Vzz; V2's d orbitals hold 3.86 electrons, and dxy + dx²−y² − (dxz + dyz)/2 − dz² is −0.01, with z along the axis of Vzz. These counts move charge from anions to cations, so they compare only between sites with like neighbours, and to about 0.03 electron. A positive imbalance makes Vzz more positive, but uneven p orbitals, which aren't counted, often outweigh it.", "At Fe and Rh, a coarser mesh of k-points may change the gradient by up to a quarter, or by 0.04 × 10²¹ V/m² where it is small.", "Where the asymmetry is near 1, Vzz's sign and axis say little.", "The remaining notes are on the crystal's structure and ground state.", "The crystal's relaxation moved far from the starting structure.", "The magnetic order is undecided, since the lowest states are too close to rank with confidence."]}, "run_times": {"this_property": ["r²SCAN single point with electric field gradients, 2 runs (16 atoms, spin-polarised): 59 s (384 k-points) and 2.0 min (864 k-points) on 16 vCPUs (Intel Xeon).", "r²SCAN single point (16 atoms, 384 k-points, spin-polarised): 61 s on 16 vCPUs (Intel Xeon).", "Together these used 65 vCPU-minutes."]}}